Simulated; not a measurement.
{"formula": "Fe5Sn", "space_group": "C2/m", "property": "magnetocrystalline anisotropy and orbital moments", "method": {"name": "r²SCAN with spin–orbit coupling, in the projected form, by second variation, summed by tetrahedra, without the spins' canting", "program": "dft", "known_error": "On 20 ferromagnetic metals in our tests, given their measured structures and orders, it had the measured easy direction for 16 and the anisotropy constant within a factor of two for 10, but another order can reverse its sign. r²SCAN has no unique form for spins that can tilt. On 60 random magnets with small cells, in the DFT code but with smearing, older PAW data and coarser k-meshes, the spin–orbit part in its multicollinear form, which we trust less, differed from the projected form's by a median of 21%, and had the other sign for 6."}, "notes": ["Spin–orbit coupling is added to the collinear state by second variation. In r²SCAN the spin moments within atomic spheres are Fe1 2.78, Fe2 2.64, Fe3 2.81, Sn −0.08 μB.", "The anisotropy field is 2K/M, the magnetic hardness is √(K/μ₀M²), and the bound on the energy product is for a coercivity as large as that field.", "The anisotropy is for 0 K, and includes the dipolar energy. We haven't tested the orbital moments against measurements.", "An element's sites are numbered as they come in the structure.", "The remaining notes are on the crystal's structure and ground state.", "r²SCAN puts the magnetic metals Cr, Fe and Co too low in energy beside many of their compounds, so one that has been made can seem unstable, most of all where that element is among its competing phases. r²SCAN puts grey tin, the reference for Sn, about 0.1 eV per atom too far below white tin, the metal (against the real difference in Mehl et al., arXiv:2010.07168). So a metal's formation energy can be about 0.1 eV too high for each Sn atom, as our fit to measured intermetallics also finds, with a wide scatter. That changes its energy above the hull only where elemental Sn is a competing phase.", "r²SCAN can give a metal moments that are too large, or that the real one lacks, and can choose the wrong order."], "values": {"anisotropy_constant_MJ_per_m3": 0.55, "anisotropy_energy_meV_per_magnetic_atom": 0.054, "easy_axis": "[102]", "direction_is_clear_of_the_k_point_error": true, "anisotropy_field_T": 0.72, "magnetic_hardness_parameter": 0.43, "bound_on_the_energy_product_kJ_per_m3": 689, "spin_magnetisation_T": 1.92, "orbital_moments_μB": {"spins along [102]": {"Fe1": 0.056, "Fe2": 0.056, "Fe3": 0.057, "Sn": 0.005}, "spins along b": {"Fe1": 0.056, "Fe2": 0.052, "Fe3": 0.06, "Sn": 0.004}}}, "structure": {"cell": {"a": 8.914, "b": 4.179, "c": 5.203, "beta": 125.72}, "sites": [["Fe", "2a", 0, 0, 0], ["Fe", "4i", 0.3225, 0, 0.1401], ["Fe", "4i", 0.3449, 0, 0.6675], ["Sn", "2c", 0, 0, 0.5]], "relaxed_in": "r²SCAN", "starting_structure": "a calculated one from the Alexandria database"}, "ground_state": {"method": "r²SCAN", "program": "dft", "energy_above_hull_meV_per_atom": 35, "magnetic_order": "ferromagnetic"}, "notes_on_the_results": {"notes": ["The easiest direction is [102]. Spins along b cost 0.054 meV per magnetic atom more, and along [1 0 −0.90], the hardest, 0.055. The barrier between the first two is K = 0.55 MJ/m³, to within about 0.03 from the k-points and how they are summed.", "In meV per magnetic atom, the energy along b less that along [102] is made of +0.056 from spin–orbit coupling in second variation with smearing, +0.003 from removing the smearing and −0.005 from the dipolar fields between the atoms (without a sample's shape). Half the change in each element's spin–orbit energy is Fe +0.037, Sn +0.018. That splits what two elements cause together equally between them, and would add up to the first part if second order were exact.", "Orbital moments are means over a site's atoms, projected on orthogonalised (Löwdin) atomic orbitals, in second variation, and positive where parallel to the atom's spin.", "The dipolar part is summed over the spin density of the run without spin–orbit coupling. It leaves out each atom's field on itself, taking an atom to be all the points that lie nearest to it.", "In its projected form, r²SCAN sees the spin density only along the direction that is being tested, so a tilt of the spins away from that direction has no exchange field. Symmetry lets the spins cant when they lie along some of these directions. The projected form leaves out the energy of that canting, which can exceed the whole anisotropy, and reverse its sign.", "The finest k-mesh has 4,200 points. The directions' energies are summed on it by tetrahedra, which have no smearing but converge more slowly with the k-mesh. The density, the spin and orbital moments and the elements' shares have a Gaussian smearing of 0.1 eV. The PAW data and the cutoff, of 561 eV, are the defaults of the DFT code."]}, "run_times": {"this_property": ["r²SCAN single point (6 atoms, 525 k-points, spin-polarised): 95 s on 4 vCPUs (Intel Xeon).", "NumPy and SciPy, dipolar sum over the spin density: 7 s on 4 vCPUs (Intel Xeon).", "r²SCAN single point with force-theorem magnetic anisotropy, continued from the converged state (6 atoms, 525 k-points, 4,200-point k-mesh for the non-self-consistent bands, spin-polarised): 8.8 min on 4 vCPUs (Intel Xeon).", "Together these used 42 vCPU-minutes."]}}